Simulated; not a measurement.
{"material": "amorphous SiO₂/largely crystalline HfO₂ with an oxide layer of 50% Gd and 50% Ho", "family": "dipole layers between amorphous silica and largely crystalline hafnia", "design": {"dopant": "Ho", "codopant": "Gd", "share": 50}, "added_cations_1e14_per_cm2": {"Gd": 3.63, "Ho": 3.63}, "method": "Learned potentials made this structure. NEP89 quenched the two films, and PET-MAD relaxed them, and then, with every mass set to 25 u, melted the middle of the stack at 5000 K, held it at 3200 K for 4.5 ps, cooled it to 1400 K in 9 ps and then to 100 K, and relaxed it. r²SCAN in VASP at 420 eV (PAW, Γ point, dipole correction) then relaxed it for up to 12 steps, towards 0.12 eV/Å. Atoms tagged 0 stayed where the potentials put them, and those tagged 2 moved as one body. A threshold shift is the vacuum step of a blank, which is the same stack with a layer of HfO₂, less this stack's. The learned potential is poor for open 4f shells, so it melted Y in place of Gd, and only the DFT relaxation tells the two apart. There Gd is trivalent, with its 4f electrons held in the core, so their levels are left out of the gap. The learned potential is poor for open 4f shells, so it melted Y in place of Ho, and only the DFT relaxation tells the two apart. There Ho is trivalent, with its 4f electrons held in the core, so their levels are left out of the gap. Our DFT code has no PAW file of Eu, Gd or Yb with 4f in the core, so VASP calculated these cells. The undoped ones are our DFT code's.", "check_against_measurements": "This method missed its check: for six elements, differences between mean shifts were 0.32 V off, where 0.25 was allowed and predicting no change gives 0.44. That supports a large change's direction, and not its size. The other quantities are unchecked. Measured with Gd alone, in other stacks: about −0.35 V from a cap of unknown dose, though +0.11 V without the gate's silicon overlayer (Caraveo-Frescas et al., Applied Physics Letters, 2012). No measured shift was compared for Ho.", "limits": "There is no silicon channel, gate metal or fixed charge, and the layer was put at the interface by hand. The potentials have no explicit long-range electrostatics. PET-MAD's energies favour large dipoles more than r²SCAN's do, so it probably exaggerates differences between layers. The slab's free faces can set its gap. The melt's height is fixed by an assumed volume for each oxide, which the added thickness mostly repeats.", "note": "This is one small glass. Its step scatters from glass to glass by 0.6 to 1.2 V, depending on the layer, so only the mean of many is a prediction. A state's shares are of its weight inside VASP's PAW spheres, and another division would give other shares.", "caution": "Some of these results are doubtful; see the notes after them.", "zero_of_the_shifts": "The blank only adds HfO₂ to HfO₂, which should shift nothing, yet its vacuum step lies 0.26 ± 0.05 V from that of the stack with no layer, for an unknown cause. So the zero of these shifts is unsure by about that much, and those from the blank were mostly more negative than the measured ones.", "threshold_shift_of_all_cells_V": {"mean": -0.358, "standard_error": 0.07, "cells": 127, "mean_from_the_stack_with_no_layer": -0.099}, "r2SCAN": {"vacuum_step_hafnia_less_silica_eV": -1.482, "slab_gap_eV": 3.623, "highest_filled_state_shares": {"O": 0.9, "Si": 0.0, "Hf": 0.03, "Ho": 0.06, "Gd": 0.01}, "lowest_empty_state_shares": {"O": 0.13, "Si": 0.0, "Hf": 0.87, "Ho": 0.0, "Gd": 0.0}, "threshold_shift_V": 0.093, "largest_force_left_eV_per_angstrom": 0.247, "dopants": {"Gd": {"effective_coordination_number": 4.89, "oxygen_bond_angstrom": 2.292, "share_of_its_oxygens_on_Si": 0.38, "share_of_its_oxygens_on_Hf": 0.67}, "Ho": {"effective_coordination_number": 5.22, "oxygen_bond_angstrom": 2.235, "share_of_its_oxygens_on_Si": 0.38, "share_of_its_oxygens_on_Hf": 0.56}}, "Si_O_Si_bridges": 42, "oxygens_on_one_Si": 12, "O_O_bonds": 0}, "structure_from_the_learned_potentials": {"cell_angstrom": [10.5, 10.5, 29.0], "elements": "O O O Si O O Si Si O O O O O O Si O O Si Si O O O Si O O Si Si Si Si O O O Si Si O O O O O O O O O Si O Si O O O O O O Si Si Si O Si O Si O Si O O Si O Si Si O O O O O O O Hf O O O Hf O O O Hf O O O O Hf Hf Hf O Hf Hf Hf O Hf Hf O Hf O Hf Hf O O O Hf Hf O O O O O Hf O O O Hf O O O Hf Hf O Hf O Hf Hf O O O O O O O O O Hf O O O O O O O O O Ho O O O O O O O Ho Gd Gd Ho O O O Gd Ho Gd", "tags": "00101011101100111000011000001111010101111000110011001100011111110000110021212221121112122211212111211121221221111212221222212111111222112222121211111111111111111111", "positions_angstrom": [[1.993, 1.491, 8.824], [4.124, 2.274, 7.427], [1.905, 8.346, 12.333], [9.264, 4.665, 5.903], [8.65, 9.64, 10.267], [5.684, 2.677, 5.396], [4.718, 10.028, 9.55], [4.589, 6.411, 11.656], [9.585, 1.545, 11.064], [8.797, 4.752, 7.457], [7.116, 8.048, 14.08], [1.193, 5.626, 9.421], [2.145, 7.383, 7.887], [10.11, 0.345, 8.58], [6.934, 6.281, 9.816], [0.655, 10.202, 11.012], [3.161, 3.617, 9.763], [0.971, 0.713, 7.817], [4.201, 2.12, 5.821], [4.209, 0.537, 5.459], [8.827, 8.846, 5.912], [5.374, 5.44, 12.653], [9.853, 0.22, 10.205], [0.707, 1.694, 6.534], [6.186, 9.282, 5.892], [2.077, 8.446, 6.655], [9.853, 7.606, 6.222], [4.667, 9.713, 6.28], [5.733, 1.123, 11.938], [5.41, 6.715, 15.996], [6.752, 4.922, 8.911], [5.419, 6.628, 10.281], [0.854, 7.152, 8.852], [8.45, 2.671, 11.236], [7.365, 2.613, 7.526], [7.923, 6.125, 11.062], [4.688, 10.034, 7.869], [3.489, 9.258, 10.296], [8.589, 10.089, 17.744], [0.454, 7.898, 10.177], [4.945, 2.259, 12.781], [10.065, 7.369, 7.849], [2.804, 2.816, 5.248], [7.881, 3.848, 8.444], [4.795, 0.889, 10.551], [6.474, 9.538, 14.33], [1.689, 9.894, 7.259], [1.978, 3.761, 7.525], [8.625, 3.578, 12.569], [7.487, 7.53, 8.88], [3.549, 8.567, 5.979], [7.71, 10.076, 7.916], [3.326, 9.04, 11.952], [2.133, 4.801, 10.453], [2.926, 2.761, 8.394], [8.186, 3.61, 5.23], [1.425, 3.113, 6.14], [6.136, 9.4, 9.942], [8.929, 9.756, 16.14], [5.197, 9.363, 15.328], [7.54, 9.11, 9.212], [7.668, 10.313, 15.227], [7.045, 1.888, 11.381], [0.518, 8.674, 11.588], [9.304, 6.249, 5.486], [7.235, 2.443, 5.904], [7.643, 9.903, 6.305], [7.726, 0.898, 5.614], [8.588, 3.388, 9.794], [3.131, 5.805, 11.233], [0.268, 4.088, 5.569], [0.856, 7.983, 5.671], [8.275, 4.834, 23.718], [1.743, 5.014, 19.384], [1.73, 3.081, 23.342], [6.194, 10.404, 12.948], [8.272, 1.334, 23.714], [0.259, 10.082, 21.956], [9.645, 8.331, 22.243], [9.302, 1.159, 20.08], [2.786, 1.46, 16.019], [0.257, 3.083, 21.955], [3.13, 9.86, 19.479], [9.522, 8.367, 20.087], [6.997, 8.268, 19.787], [2.982, 10.089, 21.759], [2.374, 8.349, 15.589], [1.731, 10.082, 23.344], [1.731, 6.58, 23.338], [6.982, 6.582, 23.346], [3.048, 5.485, 16.44], [7.712, 3.136, 19.488], [4.397, 8.334, 22.24], [2.893, 6.6, 19.583], [3.025, 8.334, 23.71], [7.988, 10.076, 19.694], [8.836, 6.635, 19.352], [10.339, 0.044, 15.96], [6.978, 3.081, 23.342], [9.106, 3.003, 18.075], [5.926, 6.648, 19.753], [5.022, 4.912, 17.069], [0.582, 1.333, 23.77], [1.073, 1.626, 13.487], [3.026, 4.831, 23.708], [9.645, 1.332, 22.243], [7.395, 6.916, 15.87], [5.834, 8.336, 23.77], [5.507, 3.081, 21.952], [6.297, 3.497, 18.033], [4.35, 9.888, 17.85], [3.757, 3.355, 17.843], [2.756, 3.448, 15.75], [2.984, 6.584, 21.754], [3.913, 1.381, 19.831], [5.51, 6.584, 21.956], [4.392, 1.331, 22.242], [0.584, 4.835, 23.768], [4.544, 6.605, 18.29], [8.233, 10.082, 21.759], [6.98, 10.082, 23.342], [9.643, 4.832, 22.243], [8.276, 8.332, 23.716], [2.903, 3.255, 19.645], [0.584, 8.329, 23.769], [0.152, 4.283, 18.227], [4.034, 8.21, 16.624], [1.378, 10.378, 19.12], [2.55, 3.718, 13.857], [0.812, 4.052, 16.261], [4.245, 4.958, 20.164], [8.232, 6.582, 21.76], [0.26, 6.581, 21.948], [5.833, 4.832, 23.767], [4.246, 8.164, 20.242], [4.973, 3.686, 15.503], [4.396, 4.832, 22.238], [5.831, 1.331, 23.769], [2.978, 3.078, 21.755], [3.024, 1.334, 23.718], [9.577, 4.823, 20.023], [8.229, 3.086, 21.758], [9.08, 8.142, 15.972], [5.512, 10.083, 21.95], [10.156, 6.23, 17.813], [4.402, 7.892, 12.348], [2.742, 2.132, 12.204], [9.826, 8.411, 12.581], [1.239, 2.635, 18.825], [6.76, 1.207, 19.346], [2.454, 8.062, 18.374], [1.282, 3.871, 11.475], [7.315, 6.518, 17.901], [3.279, 10.432, 12.782], [10.474, 0.999, 18.119], [0.989, 6.522, 15.862], [8.666, 6.686, 12.956], [1.8, 0.028, 14.728], [7.683, 5.37, 14.774], [10.495, 5.857, 14.072], [7.082, 5.089, 19.979], [6.244, 3.93, 13.691], [0.287, 3.755, 13.479], [5.112, 1.54, 17.814]]}, "structure_after_r2SCAN": {"cell_angstrom": [10.5, 10.5, 29.0], "elements": "O O O Si O O Si Si O O O O O O Si O O Si Si O O O Si O O Si Si Si Si O O O Si Si O O O O O O O O O Si O Si O O O O O O Si Si Si O Si O Si O Si O O Si O Si Si O O O O O O O Hf O O O Hf O O O Hf O O O O Hf Hf Hf O Hf Hf Hf O Hf Hf O Hf O Hf Hf O O O Hf Hf O O O O O Hf O O O Hf O O O Hf Hf O Hf O Hf Hf O O O O O O O O O Hf O O O O O O O O O Ho O O O O O O O Ho Gd Gd Ho O O O Gd Ho Gd", "tags": "00101011101100111000011000001111010101111000110011001100011111110000110021212221121112122211212111211121221221111212221222212111111222112222121211111111111111111111", "positions_angstrom": [[1.993, 1.491, 8.824], [4.124, 2.274, 7.427], [1.953, 8.431, 12.316], [9.264, 4.665, 5.903], [8.708, 9.414, 10.17], [5.684, 2.677, 5.396], [4.756, 10.015, 9.498], [4.521, 6.413, 11.48], [9.316, 1.35, 11.048], [8.797, 4.752, 7.457], [7.157, 8.027, 13.679], [1.119, 5.598, 9.341], [2.145, 7.383, 7.887], [10.11, 0.345, 8.58], [6.822, 6.258, 9.653], [0.67, 10.242, 10.93], [3.165, 3.627, 9.754], [0.971, 0.713, 7.817], [4.201, 2.12, 5.821], [4.209, 0.537, 5.459], [8.827, 8.846, 5.912], [5.339, 5.408, 12.395], [9.792, 0.118, 10.16], [0.707, 1.694, 6.534], [6.186, 9.282, 5.892], [2.077, 8.446, 6.655], [9.853, 7.606, 6.222], [4.667, 9.713, 6.28], [5.674, 1.209, 11.779], [5.444, 6.655, 15.535], [6.672, 4.842, 8.848], [5.3, 6.631, 10.071], [0.854, 7.152, 8.852], [8.46, 2.685, 11.171], [7.365, 2.613, 7.526], [7.852, 6.1, 10.858], [4.688, 10.034, 7.869], [3.503, 9.278, 10.22], [8.595, 10.006, 17.265], [0.524, 7.867, 10.215], [4.812, 2.24, 12.656], [10.065, 7.369, 7.849], [2.804, 2.816, 5.248], [7.881, 3.848, 8.444], [4.858, 0.944, 10.352], [6.6, 9.538, 13.96], [1.689, 9.894, 7.259], [1.978, 3.761, 7.525], [8.753, 3.599, 12.463], [7.378, 7.482, 8.688], [3.549, 8.567, 5.979], [7.71, 10.076, 7.916], [3.38, 9.055, 11.862], [2.063, 4.795, 10.381], [2.926, 2.761, 8.394], [8.186, 3.61, 5.23], [1.425, 3.113, 6.14], [6.156, 9.358, 9.925], [9.061, 9.681, 15.698], [5.397, 9.383, 15.048], [7.522, 9.026, 9.14], [7.873, 10.289, 14.735], [6.912, 2.233, 11.409], [0.572, 8.74, 11.57], [9.304, 6.249, 5.486], [7.235, 2.443, 5.904], [7.643, 9.903, 6.305], [7.726, 0.898, 5.614], [8.672, 3.381, 9.741], [3.02, 5.863, 11.133], [0.268, 4.088, 5.569], [0.856, 7.983, 5.671], [8.198, 4.773, 23.175], [1.707, 4.921, 18.9], [1.654, 3.02, 22.799], [6.252, 10.444, 12.637], [8.196, 1.274, 23.171], [0.183, 10.022, 21.414], [9.569, 8.271, 21.7], [9.248, 1.119, 19.577], [3.122, 1.46, 15.672], [0.181, 3.023, 21.412], [3.11, 9.812, 18.987], [9.454, 8.29, 19.578], [6.874, 8.329, 19.354], [2.906, 10.028, 21.216], [2.523, 8.385, 15.145], [1.655, 10.022, 22.801], [1.655, 6.52, 22.795], [6.906, 6.521, 22.803], [3.073, 5.452, 16.055], [7.7, 3.067, 18.949], [4.321, 8.273, 21.697], [2.887, 6.497, 19.03], [2.949, 8.273, 23.167], [7.9, 10.051, 19.168], [8.842, 6.549, 18.862], [10.484, -0.044, 15.617], [6.902, 3.021, 22.8], [9.11, 2.929, 17.553], [5.931, 6.648, 19.292], [5.114, 4.872, 16.65], [0.506, 1.272, 23.227], [1.155, 1.628, 13.354], [2.949, 4.771, 23.165], [9.569, 1.272, 21.7], [7.404, 6.944, 15.459], [5.758, 8.275, 23.228], [5.431, 3.02, 21.409], [6.367, 3.428, 17.465], [4.362, 9.799, 17.416], [3.814, 3.373, 17.405], [2.829, 3.464, 15.362], [2.908, 6.523, 21.211], [3.842, 1.305, 19.33], [5.433, 6.523, 21.413], [4.316, 1.271, 21.7], [0.508, 4.774, 23.225], [4.6, 6.583, 17.814], [8.157, 10.022, 21.216], [6.904, 10.022, 22.799], [9.567, 4.772, 21.7], [8.199, 8.272, 23.173], [2.888, 3.181, 19.128], [0.508, 8.269, 23.226], [0.144, 4.201, 17.724], [4.124, 8.142, 16.213], [1.356, 10.255, 18.586], [2.609, 3.767, 13.499], [0.829, 3.958, 15.779], [4.209, 4.906, 19.64], [8.156, 6.522, 21.217], [0.183, 6.521, 21.406], [5.757, 4.771, 23.224], [4.15, 8.092, 19.719], [5.008, 3.671, 15.104], [4.32, 4.771, 21.695], [5.755, 1.271, 23.226], [2.902, 3.017, 21.212], [2.948, 1.273, 23.175], [9.528, 4.712, 19.512], [8.153, 3.025, 21.215], [9.182, 8.065, 15.522], [5.435, 10.023, 21.407], [10.161, 6.147, 17.361], [4.429, 7.88, 12.22], [2.706, 2.153, 11.994], [9.877, 8.543, 12.569], [1.264, 2.553, 18.25], [6.73, 1.171, 18.821], [2.448, 7.934, 17.798], [1.188, 3.808, 11.314], [7.329, 6.594, 17.473], [3.384, 10.468, 12.637], [10.438, 0.935, 17.708], [1.067, 6.632, 15.484], [8.798, 6.69, 12.666], [1.975, 0.043, 14.504], [7.774, 5.378, 14.464], [10.645, 5.876, 13.699], [7.038, 5.034, 19.409], [6.335, 3.891, 13.313], [0.318, 3.742, 13.386], [5.047, 1.467, 17.136]]}, "notes_on_the_results": {"known_limit": "Where our DFT code holds a lanthanide's 4f shell in the core, it uses pslibrary's PAW files with an added f projector. That projector was set by agreement with VASP, so a repeat in VASP isn't wholly independent. "}, "run_times": ["melt and quench of 2 cells with the learned potential PET-MAD, 64 runs (164 atoms): 2,110 to 5,670 s each on 4 vCPUs (AMD EPYC, Intel Xeon).", "r²SCAN relaxation in VASP, 128 runs (164 atoms): 1,532 to 10,243 s each on 16 vCPUs (AMD EPYC, Intel Xeon).", "HSE06 single point in VASP, 4 runs (164 atoms): 1,679 to 2,540 s each on 16 vCPUs (AMD EPYC, Intel Xeon)."]}